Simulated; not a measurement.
{"formula": "CsH", "space_group": "Fm-3m", "property": "relaxed structure and ground state", "method": {"name": "PBE", "program": "dft", "in_general": "The crystal is relaxed with density functional theory in a plane-wave PAW code, using PBE, a GGA functional, with spin. DFT starts from a learned potential's guess (PET-MAD or PET-OMat) where that lies near the starting structure, and from the starting structure too where the guess goes far. A few collinear magnetic orders are tried wherever a moment survives, and the relaxation keeps the starting symmetry unless such an order lowers it. All this is at 0 K, for perfectly ordered crystals, without zero-point energy, spin–orbit coupling, a Hubbard U or long-range dispersion forces."}, "values": {"volume_Å3_per_atom": 33.29, "density_g_per_cm3": 3.34, "formation_energy_eV_per_atom": -0.16, "band_gap_eV": 2.36, "least_direct_gap_eV": 2.36, "magnetic_order": "none"}, "structure": {"cell": {"a": 6.434}, "sites": [["Cs", "4a", 0, 0, 0], ["H", "4b", 0.5, 0.5, 0.5]], "relaxed_in": "PBE", "starting_structure": "a measured one from the Crystallography Open Database", "before_relaxation": {"space_group": "Fm-3m", "cell": {"a": 6.376}, "sites": [["Cs", "4a", 0, 0, 0], ["H", "4b", 0.5, 0.5, 0.5]]}}, "measured": ["Measured at an unlisted temperature: a = 6.376 Å (Wyckoff, Crystal Structures, volume 1, 1963; COD 9008622). The relaxed volume is 2.8% larger."], "notes_on_the_results": {"notes": ["Relaxed CsH: space group Fm-3m, 2 atoms in the primitive cell, 33.29 Å³ per atom, 3.34 g/cm³", "Neighbours: Cs has 6 H at 3.22 Å [CsH₆ octahedron]. H has 6 Cs at 3.22 Å.", "Formation energy: −0.160 eV per atom, from bcc Cs (space group Im-3m) and H₂ molecules.", "Magnetism: no moments survive from a start with parallel spins.", "Band gap (PBE): 2.36 eV, direct, at L."]}, "run_times": {"this_calculation": ["PBE single point (2 atoms, 5×5×5 k-mesh, spin-polarised): 1 s on 4 vCPUs (AMD EPYC).", "PBE relaxation, 3 runs (2 atoms): from 1 s (8×8×8 k-mesh, 3 steps) to 3 s (5×5×5 k-mesh, 4 steps) on 4 vCPUs (AMD EPYC), summing to 6 s.", "PBE single point with band energies, 3 runs (2 atoms, 5×5×5 k-mesh): from 1 s (bands at 47 k-points) to 1 s (bands at 7 k-points) on 4 vCPUs (AMD EPYC), summing to 3 s.", "Together these used 40 vCPU-seconds."]}}